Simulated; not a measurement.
{"material": "amorphous SiO₂/largely crystalline HfO₂ with an oxide layer of 75% Pr and 25% Zr", "family": "dipole layers between amorphous silica and largely crystalline hafnia", "design": {"dopant": "Zr", "codopant": "Pr", "share": 75}, "added_cations_1e14_per_cm2": {"Pr": 5.44, "Zr": 1.81}, "method": "Learned potentials made this structure. NEP89 quenched the two films, and PET-MAD relaxed them, and then, with every mass set to 25 u, melted the middle of the stack at 5000 K, held it at 3200 K for 4.5 ps, cooled it to 1400 K in 9 ps and then to 100 K, and relaxed it. r²SCAN in our DFT code at 500 eV (PAW, Γ point, dipole correction) then relaxed it for up to 12 steps, towards 0.12 eV/Å. Atoms tagged 0 stayed where the potentials put them, and those tagged 2 moved as one body. The undoped stacks' and crystalline oxides' values were calculated beforehand in our DFT code, with the same PAW files. A threshold shift is the vacuum step of a blank, which is the same stack with a layer of HfO₂, less this stack's. The learned potential is poor for open 4f shells, so it melted La in place of Pr, and only the DFT relaxation tells the two apart. There Pr is trivalent, with its 4f electrons held in the core, so their levels are left out of the gap.", "check_against_measurements": "This method missed its check: for six elements, differences between mean shifts were 0.32 V off, where 0.25 was allowed and predicting no change gives 0.44. That supports a large change's direction, and not its size. The other quantities are unchecked. No measured shift was compared for Pr. No measured shift was compared for Zr.", "limits": "There is no silicon channel, gate metal or fixed charge, and the layer was put at the interface by hand. The potentials have no explicit long-range electrostatics. PET-MAD's energies favour large dipoles more than r²SCAN's do, so it probably exaggerates differences between layers. The slab's free faces can set its gap. The melt's height is fixed by an assumed volume for each oxide, which the added thickness mostly repeats.", "note": "This is one small glass. Its step scatters from glass to glass by 0.6 to 1.2 V, depending on the layer, so only the mean of many is a prediction. A state's shares are as our DFT code divides it among the atoms, and another division would give other shares.", "caution": "Some of these results are doubtful; see the notes after them.", "zero_of_the_shifts": "The blank only adds HfO₂ to HfO₂, which should shift nothing, yet its vacuum step lies 0.26 ± 0.05 V from that of the stack with no layer, for an unknown cause. So the zero of these shifts is unsure by about that much, and those from the blank were mostly more negative than the measured ones.", "threshold_shift_of_all_cells_V": {"mean": -0.411, "standard_error": 0.062, "cells": 128, "mean_from_the_stack_with_no_layer": -0.146}, "r2SCAN": {"vacuum_step_hafnia_less_silica_eV": -1.313, "slab_gap_eV": 4.158, "highest_filled_state_shares": {"O": 0.95, "Si": 0.0, "Hf": 0.04, "Pr": 0.0, "Zr": 0.0}, "lowest_empty_state_shares": {"O": 0.47, "Si": 0.01, "Hf": 0.34, "Pr": 0.1, "Zr": 0.08}, "threshold_shift_V": -0.611, "largest_force_left_eV_per_angstrom": 0.114, "dopants": {"Pr": {"effective_coordination_number": 6.13, "oxygen_bond_angstrom": 2.468, "share_of_its_oxygens_on_Si": 0.41, "share_of_its_oxygens_on_Hf": 0.65}, "Zr": {"effective_coordination_number": 5.33, "oxygen_bond_angstrom": 2.086, "share_of_its_oxygens_on_Si": 0.64, "share_of_its_oxygens_on_Hf": 0.27}}, "Si_O_Si_bridges": 41, "oxygens_on_one_Si": 14, "O_O_bonds": 0}, "structure_from_the_learned_potentials": {"cell_angstrom": [10.5, 10.5, 29.0], "elements": "O O O O O Si O Si O O O O Si O Si O Si O Si O O O O Si O Si Si Si O Si O O O Si O Si Si O Si Si O O Si O O Si O Si O O O O O O O Si Si O O O O Si O O O O O O Si O O Si O O O O Hf O Hf Hf Hf Hf O O O O O O O Hf O O O O O O Hf O Hf Hf O O O O O O Hf O O O O Hf O Hf O O O Hf O Hf O O O O Hf O O O O O Hf Hf Hf O O Hf Hf O O Hf O Hf Hf Hf Pr Zr O Pr Pr O Zr O O O Pr O O O O O Pr O O O Pr", "tags": "111010001010100110011111111010010001111111010010001100111010000001000010112111222221212221211121221211112122112121212222221122122212111112112112111111111111111111111", "positions_angstrom": [[4.155, 1.715, 10.07], [6.333, 5.286, 11.252], [5.074, 3.253, 11.829], [7.817, 4.798, 7.816], [1.06, 2.445, 13.934], [1.522, 1.25, 6.065], [5.402, 3.393, 7.559], [4.64, 0.647, 6.196], [1.56, 1.933, 16.535], [2.52, 8.545, 5.245], [4.241, 4.632, 9.633], [1.077, 5.396, 6.546], [4.55, 0.333, 9.295], [9.558, 6.74, 7.777], [8.636, 4.002, 6.66], [9.579, 1.066, 9.315], [2.984, 6.248, 13.187], [3.071, 0.876, 5.951], [10.462, 2.067, 8.418], [2.158, 7.313, 12.319], [2.044, 5.265, 14.057], [7.696, 6.762, 9.674], [5.605, 10.052, 10.181], [0.32, 4.31, 10.371], [8.967, 9.7, 11.19], [1.486, 7.058, 10.84], [4.644, 6.471, 15.554], [1.106, 8.886, 5.962], [9.45, 4.902, 9.787], [4.436, 5.568, 5.564], [0.708, 10.421, 5.502], [0.759, 3.065, 9.461], [4.964, 9.688, 5.562], [10.241, 6.297, 6.358], [1.336, 2.779, 5.459], [4.839, 3.783, 16.576], [4.834, 4.695, 11.123], [8.254, 1.647, 11.536], [3.968, 2.042, 11.625], [9.437, 0.696, 10.918], [3.964, 5.542, 12.146], [1.438, 5.451, 10.52], [2.011, 4.146, 6.092], [2.398, 7.687, 9.679], [1.316, 8.785, 7.589], [4.153, 4.334, 8.044], [0.346, 1.048, 11.711], [5.995, 3.208, 6.034], [0.04, 7.7, 5.58], [4.352, 5.691, 7.185], [2.494, 2.681, 11.823], [0.027, 7.635, 11.064], [7.597, 3.036, 5.929], [9.241, 5.176, 5.69], [3.068, 10.143, 9.199], [0.984, 2.39, 12.338], [7.407, 6.506, 11.25], [9.753, 3.099, 7.401], [8.59, 5.922, 12.212], [5.626, 4.54, 5.17], [3.855, 8.33, 7.484], [4.02, 8.399, 5.854], [4.667, 7.1, 5.118], [5.421, 1.825, 5.43], [1.115, 1.322, 7.61], [7.186, 7.888, 12.033], [2.792, 3.655, 7.445], [5.012, 0.698, 7.78], [2.661, 8.774, 8.506], [3.067, 4.83, 5.05], [4.311, 0.953, 12.751], [8.626, 5.834, 8.745], [0.981, 9.339, 15.874], [10.202, 6.64, 17.679], [2.159, 2.084, 23.949], [2.189, 0.636, 20.411], [2.21, 0.077, 17.094], [5.57, 5.621, 20.179], [7.408, 8.482, 23.522], [2.157, 5.896, 22.427], [0.408, 8.483, 23.525], [0.408, 3.232, 23.524], [7.408, 7.009, 22.134], [6.754, 2.921, 19.596], [0.407, 9.734, 21.94], [0.91, 4.492, 16.488], [0.409, 1.76, 22.134], [5.659, 7.337, 23.948], [0.409, 4.484, 21.942], [4.933, 0.808, 14.745], [9.156, 9.776, 23.895], [9.229, 0.664, 20.315], [5.516, 0.545, 20.295], [3.778, 7.12, 14.329], [9.157, 2.084, 23.948], [4.629, 8.211, 19.153], [3.909, 8.482, 23.525], [7.407, 1.759, 22.134], [4.089, 6.302, 18.97], [5.657, 5.896, 22.426], [3.708, 10.12, 15.877], [2.285, 5.796, 19.689], [8.874, 9.612, 13.756], [6.638, 1.943, 14.101], [2.158, 7.335, 23.95], [8.48, 8.558, 16.642], [5.657, 0.646, 22.424], [9.158, 7.335, 23.95], [2.117, 9.25, 18.695], [9.154, 4.167, 18.138], [3.906, 4.482, 21.943], [0.454, 10.038, 19.823], [7.407, 9.733, 21.938], [7.426, 0.984, 19.499], [3.906, 9.732, 21.941], [8.461, 3.824, 14.911], [2.155, 9.777, 23.898], [2.157, 0.647, 22.425], [0.408, 7.01, 22.135], [9.158, 0.647, 22.423], [5.658, 2.086, 23.949], [5.657, 4.528, 23.9], [7.348, 6.343, 18.289], [9.172, 5.675, 20.268], [7.408, 3.231, 23.525], [3.908, 1.76, 22.135], [0.977, 3.268, 19.036], [3.908, 7.008, 22.138], [7.406, 4.483, 21.941], [2.155, 4.526, 23.901], [8.524, 7.957, 18.59], [9.158, 5.896, 22.425], [7.388, 4.735, 19.68], [4.025, 2.571, 15.819], [0.244, 0.487, 18.072], [10.299, 2.403, 17.566], [3.864, 9.934, 19.787], [9.157, 4.525, 23.898], [10.0, 8.366, 19.753], [9.589, 9.806, 15.528], [5.658, 9.777, 23.897], [0.214, 5.208, 19.054], [7.566, 2.184, 15.919], [3.908, 3.231, 23.526], [3.222, 2.825, 19.721], [9.313, 7.969, 12.619], [4.17, 4.28, 17.989], [1.25, 6.977, 15.866], [5.896, 9.064, 16.757], [3.668, 0.896, 18.366], [2.074, 3.486, 15.276], [6.166, 0.84, 16.466], [8.338, 1.718, 17.862], [6.185, 6.855, 15.602], [7.886, 3.546, 12.713], [3.878, 6.913, 16.938], [7.299, 9.534, 18.754], [6.432, 3.77, 16.686], [4.37, 4.876, 15.425], [0.012, 3.649, 11.856], [6.724, 10.211, 12.158], [9.955, 7.242, 14.476], [9.4, 1.282, 15.69], [5.921, 9.682, 14.385], [8.321, 5.729, 16.12]]}, "structure_after_r2SCAN": {"cell_angstrom": [10.5, 10.5, 29.0], "elements": "O O O O O Si O Si O O O O Si O Si O Si O Si O O O O Si O Si Si Si O Si O O O Si O Si Si O Si Si O O Si O O Si O Si O O O O O O O Si Si O O O O Si O O O O O O Si O O Si O O O O Hf O Hf Hf Hf Hf O O O O O O O Hf O O O O O O Hf O Hf Hf O O O O O O Hf O O O O Hf O Hf O O O Hf O Hf O O O O Hf O O O O O Hf Hf Hf O O Hf Hf O O Hf O Hf Hf Hf Pr Zr O Pr Pr O Zr O O O Pr O O O O O Pr O O O Pr", "tags": "111010001010100110011111111010010001111111010010001100111010000001000010112111222221212221211121221211112122112121212222221122122212111112112112111111111111111111111", "positions_angstrom": [[4.154, 1.763, 10.023], [6.228, 5.378, 11.278], [4.947, 3.358, 11.833], [7.817, 4.798, 7.816], [1.081, 2.54, 13.906], [1.522, 1.25, 6.065], [5.402, 3.393, 7.559], [4.64, 0.647, 6.196], [1.428, 2.218, 16.468], [2.52, 8.545, 5.245], [4.196, 4.682, 9.62], [1.077, 5.396, 6.546], [4.544, 0.351, 9.294], [9.558, 6.74, 7.777], [8.636, 4.002, 6.66], [9.558, 1.09, 9.309], [2.822, 6.414, 13.092], [3.071, 0.876, 5.951], [10.462, 2.067, 8.418], [1.992, 7.469, 12.224], [1.862, 5.451, 13.955], [7.642, 6.756, 9.629], [5.598, 10.088, 10.18], [0.285, 4.317, 10.365], [8.9, 9.747, 11.135], [1.366, 7.1, 10.75], [4.476, 6.689, 15.437], [1.106, 8.886, 5.962], [9.403, 4.897, 9.804], [4.436, 5.568, 5.564], [0.708, 10.421, 5.502], [0.745, 3.084, 9.454], [4.964, 9.688, 5.562], [10.241, 6.297, 6.358], [1.336, 2.779, 5.459], [4.711, 4.012, 16.485], [4.727, 4.795, 11.126], [8.18, 1.691, 11.504], [3.902, 2.106, 11.565], [9.371, 0.748, 10.906], [3.83, 5.68, 12.096], [1.381, 5.477, 10.521], [2.011, 4.146, 6.092], [2.372, 7.662, 9.637], [1.316, 8.785, 7.589], [4.153, 4.334, 8.044], [0.266, 1.077, 11.736], [5.995, 3.208, 6.034], [0.04, 7.7, 5.58], [4.352, 5.691, 7.185], [2.408, 2.704, 11.719], [-0.112, 7.647, 10.897], [7.597, 3.036, 5.929], [9.241, 5.176, 5.69], [3.068, 10.139, 9.21], [0.93, 2.426, 12.325], [7.314, 6.587, 11.205], [9.753, 3.099, 7.401], [8.497, 6.008, 12.167], [5.626, 4.54, 5.17], [3.855, 8.33, 7.484], [4.02, 8.399, 5.854], [4.667, 7.1, 5.118], [5.421, 1.825, 5.43], [1.115, 1.322, 7.61], [7.105, 7.984, 11.963], [2.792, 3.655, 7.445], [5.012, 0.698, 7.78], [2.661, 8.774, 8.506], [3.067, 4.83, 5.05], [4.255, 1.015, 12.682], [8.626, 5.834, 8.745], [0.818, 9.548, 15.8], [10.031, 6.917, 17.529], [1.958, 2.448, 23.803], [1.998, 0.991, 20.269], [2.035, 0.331, 16.978], [5.386, 5.959, 20.062], [7.208, 8.846, 23.376], [1.956, 6.259, 22.281], [0.208, 8.847, 23.379], [0.208, 3.595, 23.378], [7.208, 7.373, 21.988], [6.591, 3.233, 19.436], [0.207, 10.097, 21.794], [0.868, 4.782, 16.439], [0.208, 2.124, 21.989], [5.459, 7.701, 23.802], [0.208, 4.847, 21.796], [4.822, 0.964, 14.693], [8.956, 10.14, 23.75], [9.036, 1.004, 20.174], [5.327, 0.894, 20.151], [3.594, 7.321, 14.22], [8.957, 2.448, 23.802], [4.45, 8.538, 18.974], [3.708, 8.846, 23.38], [7.207, 2.123, 21.988], [3.922, 6.609, 18.841], [5.457, 6.259, 22.28], [3.585, 10.314, 15.841], [2.113, 6.104, 19.541], [8.762, 9.726, 13.64], [6.535, 2.089, 13.989], [1.957, 7.699, 23.805], [8.264, 8.766, 16.528], [5.456, 1.01, 22.278], [8.957, 7.699, 23.804], [1.948, 9.554, 18.609], [9.011, 4.478, 18.003], [3.705, 4.845, 21.797], [0.266, 10.364, 19.693], [7.207, 10.096, 21.793], [7.247, 1.275, 19.327], [3.706, 10.096, 21.795], [8.365, 4.018, 14.815], [1.955, 10.141, 23.753], [1.957, 1.01, 22.279], [0.208, 7.374, 21.99], [8.958, 1.011, 22.277], [5.457, 2.45, 23.803], [5.457, 4.891, 23.755], [7.12, 6.619, 18.136], [8.967, 6.052, 20.107], [7.207, 3.595, 23.379], [3.708, 2.123, 21.99], [0.802, 3.559, 18.958], [3.707, 7.372, 21.992], [7.205, 4.846, 21.796], [1.954, 4.89, 23.756], [8.363, 8.196, 18.486], [8.958, 6.26, 22.28], [7.192, 5.047, 19.552], [3.919, 2.777, 15.747], [0.083, 0.784, 17.945], [10.165, 2.706, 17.463], [3.689, 10.263, 19.654], [8.957, 4.889, 23.752], [9.862, 8.675, 19.588], [9.42, 9.974, 15.421], [5.458, 10.141, 23.752], [0.036, 5.502, 18.938], [7.441, 2.395, 15.802], [3.708, 3.595, 23.38], [3.05, 3.131, 19.6], [9.228, 8.065, 12.508], [4.046, 4.542, 17.89], [1.116, 7.167, 15.76], [5.746, 9.234, 16.713], [3.486, 1.205, 18.239], [2.004, 3.731, 15.215], [6.046, 1.049, 16.404], [8.216, 2.02, 17.74], [6.02, 7.042, 15.47], [7.829, 3.655, 12.626], [3.726, 7.171, 16.811], [7.158, 9.794, 18.641], [6.301, 4.02, 16.528], [4.165, 5.09, 15.336], [-0.066, 3.669, 11.843], [6.668, 10.316, 12.178], [9.789, 7.38, 14.407], [9.236, 1.436, 15.55], [5.807, 9.842, 14.363], [8.168, 5.987, 16.004]]}, "notes_on_the_results": {"known_limit": "Where our DFT code holds a lanthanide's 4f shell in the core, it uses pslibrary's PAW files with an added f projector. That projector was set by agreement with VASP, so a repeat in VASP isn't wholly independent. "}, "run_times": ["melt and quench of 2 cells with the learned potential PET-MAD, 64 runs (165 atoms): 2,134 to 5,197 s each on 4 vCPUs (AMD EPYC, Intel Xeon).", "r²SCAN relaxation in our DFT code, 128 runs (165 atoms): 143 to 984 s each on 16 vCPUs (AMD EPYC, Intel Xeon).", "HSE06 single point in our DFT code, 4 runs (165 atoms): 661 to 1,002 s each on 16 vCPUs (AMD EPYC, Intel Xeon)."]}